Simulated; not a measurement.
{"formula": "BaSrCa2", "space_group": "P4mm", "property": "Bader charges", "method": {"name": "r²SCAN, with Bader's analysis of the density", "program": "our DFT code", "known_error": "In our tests on over 100 crystals, our DFT code's and VASP's mean charges of an element differed by 0.01 e in the median, and by about 0.3 e at most, in perchlorates, where our DFT code's match a calculation with all the electrons."}, "notes": ["Sites are numbered by element in the order of the structure's list, and are given only where an element's atoms differ by 0.05 e or more.", "A Bader charge is not an oxidation state: in a salt it's usually smaller, and in an alloy it also counts how the atoms share the space.", "Our own script averages the atoms' charges, and gives any maximum of the density on a bond between two like atoms of a non-metal or metalloid to those atoms.", "Electrons between the atoms, as in an electride, count as an atom's unless the density has a maximum there."], "caution": "The crystal's structure or ground state is in some doubt; see the notes after the results.", "values": {"mean_charges_e": {"Ba": 0.49, "Sr": 0.33, "Ca": -0.41}, "charges_of_unlike_sites_e": {"Ca1": -0.47, "Ca2": -0.34}, "mean_basin_volumes_Å3": {"Ba": 49.1, "Sr": 48.4, "Ca": 55.2}}, "structure": {"cell": {"a": 4.186, "c": 11.868}, "sites": [["Ba", "1a", 0, 0, 0], ["Sr", "1b", 0.5, 0.5, 0.2865], ["Ca", "1a", 0, 0, 0.5268], ["Ca", "1b", 0.5, 0.5, 0.7402]], "relaxed_in": "r²SCAN", "starting_structure": "a calculated one from the Alexandria database"}, "ground_state": {"method": "r²SCAN", "program": "our DFT code", "energy_above_hull_meV_per_atom": 39, "magnetic_order": "none", "kind_of_order_is_decided_in_this_method": false}, "notes_on_the_results": {"notes": ["The remaining notes are on the crystal's structure and ground state.", "A rougher run with a net moment of 1 μB held in the primitive cell lay 6.0 meV per atom lower, so a state with moments probably lies lower."]}, "run_times": {"this_property": ["Our DFT code, r²SCAN single point with Bader charges (4 atoms, 968 k-points): 30 s on 4 vCPUs (Intel Xeon)."]}}